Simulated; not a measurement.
{"series": "Permittivity and gap: rock-salt MO with 1 Be for M in 16 formula units, stress-free", "what_changes": "M", "about": "These values are gathered from the members' own records, and the series may have further members that aren't given here. A pair of members is compared in the methods that have both. The methods disagree on it if two put it in opposite orders, each by more than any stated margin, and it's otherwise too close to tell if one is within that margin. Signs are counted likewise. A percentage is null where the mean size is within the margin. Agreement between methods doesn't show that they're right.", "quantities": [{"quantity": "1000 over the mean static permittivity", "methods_and_checks": [{"for": ["Ca", "Sr", "Zn"], "about": "DFT in VASP at 0 K, in small ordered cells, from structures that the learned potential PET-MAD proposed. Each functional has its own relaxations. Of the checks against measurements that bear on such cells, r²SCAN+rVV10 passed 2 and missed 1, as the members' records say. It missed the check of changes with doping and alloying. A doped cell is one arrangement in one shape of cell, either of which can decide the sign of a change."}, {"for": ["Mg"], "about": "DFT in VASP at 0 K, in small ordered cells, from structures that the learned potential PET-MAD proposed. Each functional has its own relaxations. Of the checks against measurements that bear on such cells, r²SCAN+rVV10 passed 2 and missed 1, as the members' records say. It missed the check of changes with doping and alloying. A doped cell is one arrangement in one shape of cell, either of which can decide the sign of a change. Measured films of about Mg₁₃Be₃O₁₆ have a permittivity of 18 (Lee and others), nearly twice MgO's, which this method misses: r²SCAN+rVV10 gives about 9.6, against MgO's 9.5."}], "members": [{"member": "Ca", "note": "By formal charges, its ions' shifts give a polarisation in µC/cm² of 13.8 in r²SCAN+rVV10, 13.8 in PBEsol and 14 in the LDA.", "r²SCAN+rVV10": 75.4, "PBEsol": 68.7, "LDA": 72.6}, {"member": "Mg", "note": "By formal charges, its ions' shifts give a polarisation in µC/cm² of 11.3 in r²SCAN+rVV10, 11 in PBEsol and 10.5 in the LDA.", "r²SCAN+rVV10": 102.0, "PBEsol": 95.5, "LDA": 100.4}, {"member": "Sr", "note": "By formal charges, its ions' shifts give a polarisation in µC/cm² of 13.3 in r²SCAN+rVV10, 13.4 in PBEsol and 13.7 in the LDA.", "r²SCAN+rVV10": 64.5, "PBEsol": 56.9, "LDA": 60.7}, {"member": "Zn", "note": "By formal charges, its ions' shifts give a polarisation in µC/cm² of 17.2 in r²SCAN+rVV10, 17.9 in PBEsol and 17.4 in the LDA. Its own record lists a doubt.", "r²SCAN+rVV10": 45.7, "PBEsol": 38.6, "LDA": 42.2}], "agreement": {"margin": 0.8, "all methods": {"on_each_member's_sign": {"agree": 4, "disagree": 0}, "on_each_pair's_order": {"agree": 6, "disagree": 0}}, "PBEsol against r²SCAN+rVV10": {"on_each_member's_sign": {"agree": 4, "disagree": 0}, "on_each_pair's_order": {"agree": 6, "disagree": 0}, "mean_difference": -6.98, "mean_absolute_difference_as_percent_of_the_mean_size": 9.7, "mean_absolute_difference_in_changes_between_members_as_percent_of_their_mean_size": 2.1}, "LDA against r²SCAN+rVV10": {"on_each_member's_sign": {"agree": 4, "disagree": 0}, "on_each_pair's_order": {"agree": 6, "disagree": 0}, "mean_difference": -2.93, "mean_absolute_difference_as_percent_of_the_mean_size": 4.1, "mean_absolute_difference_in_changes_between_members_as_percent_of_their_mean_size": 4.1}}}, {"quantity": "the permittivity between fields of ±1 MV/cm along the most polarisable axis", "methods_and_checks": ["DFT in VASP at 0 K, in small ordered cells, from structures that the learned potential PET-MAD proposed. Each functional has its own relaxations. For such cells it has no check against measurements. A doped cell is one arrangement in one shape of cell, either of which can decide the sign of a change."], "members": [{"member": "Ca", "r²SCAN+rVV10": 13.3, "PBEsol": 14.6, "LDA": 13.8}, {"member": "Mg", "r²SCAN+rVV10": 9.8, "PBEsol": 10.5, "LDA": 9.95}, {"member": "Sr", "r²SCAN+rVV10": 15.5, "PBEsol": 17.6, "LDA": 16.5}, {"member": "Zn", "note": "Its own record lists a doubt.", "r²SCAN+rVV10": 21.9, "PBEsol": 25.9, "LDA": 23.7}], "agreement": {"margin": 0.7, "all methods": {"on_each_member's_sign": {"agree": 4, "disagree": 0}, "on_each_pair's_order": {"agree": 6, "disagree": 0}}, "PBEsol against r²SCAN+rVV10": {"on_each_member's_sign": {"agree": 4, "disagree": 0}, "on_each_pair's_order": {"agree": 6, "disagree": 0}, "mean_difference": 2.02, "mean_absolute_difference_as_percent_of_the_mean_size": 13.4, "mean_absolute_difference_in_changes_between_members_as_percent_of_their_mean_size": 27.8}, "LDA against r²SCAN+rVV10": {"on_each_member's_sign": {"agree": 4, "disagree": 0}, "on_each_pair's_order": {"agree": 6, "disagree": 0}, "mean_difference": 0.862, "mean_absolute_difference_as_percent_of_the_mean_size": 5.7, "mean_absolute_difference_in_changes_between_members_as_percent_of_their_mean_size": 14.2}}}, {"quantity": "the gap, in eV", "methods_and_checks": ["DFT in VASP at 0 K, in small ordered cells, from structures that the learned potential PET-MAD proposed. Each functional has its own relaxations, but for the hybrids and any G₀W₀, which are on the r²SCAN+rVV10 structures. Of the checks against measurements that bear on such cells, HSE06 passed 1 and missed none, as the members' records say. A doped cell is one arrangement in one shape of cell, either of which can decide the sign of a change."], "members": [{"member": "Ca", "r²SCAN+rVV10": 4.29, "PBEsol": 3.69, "LDA": 3.59, "HSE06": 5.46, "dielectric-dependent hybrid": 6.34}, {"member": "Mg", "r²SCAN+rVV10": 5.59, "PBEsol": 4.53, "LDA": 4.93, "HSE06": 6.52, "dielectric-dependent hybrid": 7.93}, {"member": "Sr", "r²SCAN+rVV10": 3.87, "PBEsol": 3.33, "LDA": 3.24, "HSE06": 4.95, "dielectric-dependent hybrid": 5.81}, {"member": "Zn", "note": "Its own record lists a doubt.", "r²SCAN+rVV10": 1.67, "PBEsol": 0.99, "LDA": 1.23, "HSE06": 2.9, "dielectric-dependent hybrid": 3.01}], "agreement": {"margin": 0.02, "all methods": {"on_each_member's_sign": {"agree": 4, "disagree": 0}, "on_each_pair's_order": {"agree": 6, "disagree": 0}}, "PBEsol against r²SCAN+rVV10": {"on_each_member's_sign": {"agree": 4, "disagree": 0}, "on_each_pair's_order": {"agree": 6, "disagree": 0}, "mean_difference": -0.72, "mean_absolute_difference_as_percent_of_the_mean_size": 18.7, "mean_absolute_difference_in_changes_between_members_as_percent_of_their_mean_size": 13.5}, "LDA against r²SCAN+rVV10": {"on_each_member's_sign": {"agree": 4, "disagree": 0}, "on_each_pair's_order": {"agree": 6, "disagree": 0}, "mean_difference": -0.608, "mean_absolute_difference_as_percent_of_the_mean_size": 15.8, "mean_absolute_difference_in_changes_between_members_as_percent_of_their_mean_size": 6.7}, "HSE06 against r²SCAN+rVV10": {"on_each_member's_sign": {"agree": 4, "disagree": 0}, "on_each_pair's_order": {"agree": 6, "disagree": 0}, "mean_difference": 1.1, "mean_absolute_difference_as_percent_of_the_mean_size": 28.6, "mean_absolute_difference_in_changes_between_members_as_percent_of_their_mean_size": 8.1}, "dielectric-dependent hybrid against r²SCAN+rVV10": {"on_each_member's_sign": {"agree": 4, "disagree": 0}, "on_each_pair's_order": {"agree": 6, "disagree": 0}, "mean_difference": 1.92, "mean_absolute_difference_as_percent_of_the_mean_size": 49.7, "mean_absolute_difference_in_changes_between_members_as_percent_of_their_mean_size": 25.5}}}]}